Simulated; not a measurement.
{"formula": "(NH4)2Ge7O15", "space_group": "C2/c", "property": "relaxed structure and formation energy", "method": {"name": "r²SCAN", "program": "dft", "known_error": "On oxides and halides in our tests, it missed measured formation enthalpies by 0.07 eV per atom and volumes by 1% on average. Its competing phases and elements may have used any of our builds. Put on one zero, their energies agreed within 0.13 meV per atom in nine of ten, but about one magnetic run in fifty ended in another state."}, "notes": ["A learned potential took the relaxation's first steps, and DFT finished it. No distortion of lower symmetry was looked for, except any that an order of spins or orbitals brings, so the crystal may be unstable against one.", "The hull is built from a list of measured and predicted phases of these elements, in the same method. Most of those were relaxed by a learned potential and then loosely by DFT, which in a few left the potential's cell as it was.", "The formation energy leaves out zero-point energy, which matters with so much hydrogen, and in our tests those of compounds rich in N–H bonds lay 0.06 to 0.19 eV per atom below their measured enthalpies.", "A label such as H1 counts that element's sites, in the structure's order.", "Our list of phases has no other structure of this formula, so none was compared.", "The gap in r²SCAN is typically 20 to 30% too narrow, by our tests."], "values": {"formation_energy_eV_per_atom": -1.376, "energy_above_hull_meV_per_atom": 2, "cohesive_energy_eV_per_atom": 4.44, "band_gap_eV": 3.68, "gap_is_direct": true, "least_direct_gap_eV": 3.68, "density_g_per_cm3": 3.7, "volume_Å3_per_atom": 11.01, "magnetic_order": "none", "dimensions_of_bonding": 3, "is_polar": false, "nearest_neighbours_Å": {"N–H": 1.03, "Ge–O": 1.72}, "neighbours": {"N": "4 H (3 at 1.03 and 1 at 1.04 Å)", "H1": "1 N at 1.03 Å, facing 1 O at 2.09 Å (N–H···O 171°)", "H2, H3 and H4": "1 N at 1.03 to 1.04 Å, facing 1 O at 1.75 to 1.95 Å (N–H···O 160 to 176°)", "Ge1": "6 O (2 at 1.87, 2 at 1.90 and 2 at 1.92 Å) [GeO₆ octahedron, angles 86 to 94°]", "Ge2, Ge3 and Ge4": "4 O at 1.72 to 1.79 Å [GeO₄ tetrahedron, angles 99 to 116°]", "O1, O2, O3, O4, O5, O6, O7 and O8": "2 Ge at 1.72 to 1.92 Å (117 to 132° apart)"}, "shortest_distances_of_other_pairs_Å": {"Ge–Ge": 3.02}, "lowest_mixture_of_other_formulas": [{"formula": "GeO2", "space_group": "P4_2/mnm", "share_of_atoms": 0.656, "formation_energy_eV_per_atom": -1.818, "structure_is_from": "the Materials Project"}, {"formula": "NH3·H2O", "space_group": "Pbca", "share_of_atoms": 0.219, "formation_energy_eV_per_atom": -0.65}, {"formula": "NH3", "space_group": "P2_13", "share_of_atoms": 0.125, "formation_energy_eV_per_atom": -0.34, "structure_is_from": "the Materials Project"}], "energy_above_that_mixture_meV_per_atom": 2}, "structure": {"cell": {"a": 13.073, "b": 7.295, "c": 15.207, "beta": 103.61}, "sites": [["N", "8f", 0.0447, 0.1256, 0.429], ["H", "8f", 0.034, 0.1534, 0.0784], ["H", "8f", 0.061, 0.0122, 0.9197], ["H", "8f", 0.0729, 0.2066, 0.3848], ["H", "8f", 0.0851, 0.1609, 0.4934], ["Ge", "4c", 0.25, 0.25, 0], ["Ge", "8f", 0.0448, 0.3976, 0.8532], ["Ge", "8f", 0.1836, 0.4507, 0.6238], ["Ge", "8f", 0.2403, 0.0254, 0.663], ["O", "4e", 0, 0.7182, 0.25], ["O", "8f", 0.0549, 0.4722, 0.1171], ["O", "8f", 0.1066, 0.2385, 0.9312], ["O", "8f", 0.1273, 0.4209, 0.3336], ["O", "8f", 0.1595, 0.2091, 0.6154], ["O", "8f", 0.1975, 0.1691, 0.0999], ["O", "8f", 0.2252, 0.0085, 0.2735], ["O", "8f", 0.2324, 0.493, 0.0317]], "relaxed_in": "r²SCAN", "before_relaxation": {"source": "a calculated one from the Materials Project", "space_group": "C2/c", "cell": {"a": 13.057, "b": 7.276, "c": 15.191, "beta": 103.32}, "sites": [["N", "8f", 0.0465, 0.1277, 0.4283], ["H", "8f", 0.0322, 0.1564, 0.0789], ["H", "8f", 0.0624, 0.0111, 0.9194], ["H", "8f", 0.0749, 0.2085, 0.3839], ["H", "8f", 0.0868, 0.1629, 0.4928], ["Ge", "4c", 0.25, 0.25, 0], ["Ge", "8f", 0.045, 0.3953, 0.853], ["Ge", "8f", 0.1835, 0.45, 0.6232], ["Ge", "8f", 0.2393, 0.0233, 0.6638], ["O", "4e", 0, 0.7221, 0.25], ["O", "8f", 0.0546, 0.4726, 0.1171], ["O", "8f", 0.1068, 0.2361, 0.9314], ["O", "8f", 0.1278, 0.423, 0.3324], ["O", "8f", 0.1586, 0.2074, 0.6155], ["O", "8f", 0.1973, 0.1727, 0.1008], ["O", "8f", 0.2239, 0.0102, 0.2747], ["O", "8f", 0.2316, 0.4951, 0.0299]]}}, "notes_on_the_results": {"notes": ["Through its 6 O, Ge1 shares corners with 6 Ge (Ge–O–Ge 122 to 126°). Through their 4 O, Ge2 to Ge4 each share corners with 4 Ge (Ge–O–Ge 117 to 132°). That count leaves out N.", "The formation energy is relative to N₂ molecules, H₂ molecules, diamond Ge and O₂ molecules.", "The relaxed crystal is itself among the listed phases, one from the Materials Project, and the Materials Project or the COD lists a sample in its space group.", "No moments survive from a start with parallel spins.", "The band gap is direct, at Γ."]}, "run_times": {"relaxation_and_ground_state": ["The learned potential PET-MAD, first guess at the structure, which DFT may not use (64 atoms): 29 s on 4 vCPUs (AMD EPYC).", "r²SCAN single point (64 atoms, 15 k-points, spin-polarised): 15 s on 16 vCPUs (AMD EPYC).", "r²SCAN relaxation, 2 runs (64 atoms): 17 s (15 k-points, 6 steps) and 24 s (64 k-points, 2 steps) on 16 vCPUs (AMD EPYC).", "r²SCAN single point with band energies, 2 runs (64 atoms, 15 k-points): 10 s (bands at 5 k-points) and 29 s (bands at 52 k-points) on 16 vCPUs (AMD EPYC).", "Together these used 27 vCPU-minutes."]}}